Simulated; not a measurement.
{"formula": "AgPuSe2", "space_group": "P-42_1m", "property": "electric field gradients and quadrupole couplings", "method": {"name": "r²SCAN+rVV10", "program": "dft", "known_error": "In our tests on 74 crystals, none a known magnet or with a U, 83 quadrupole couplings lay typically 10% from the measured ones, but small ones can be far off, and in four salts with nearly degenerate d orbitals Fe's Mössbauer splittings were mostly 1.6 to 3 times too large."}, "notes": ["The gradients are for atoms at rest. Vzz is the tensor's principal value of largest size.", "Spin–orbit coupling is left out, which can move the gradients at and beside Pu. In our tests it moved some heavy elements' by next to nothing, and Bi's in Bi₂Se₃ by over half.", "The gradients are those of the magnetic state, whose order, uneven filling of the orbitals or slight distortion can give a site a gradient or an asymmetry that the structure's symmetry forbids. Where it makes a site's atoms differ, the largest is given.", "The remaining notes are on the crystal's structure and ground state.", "A partly filled 5f shell has several states in r²SCAN, and a calculation can end in one that is up to 0.1 eV per atom above the lowest, with another gap and another ranking of the magnetic orders.", "r²SCAN puts the filled 5f levels of plutonium too high and the empty ones too low, so the real gap may be much wider than r²SCAN's.", "The ground state's two gaps alone don't show whether spin–orbit coupling has inverted the bands.", "With spin–orbit coupling a gap in r²SCAN+rVV10 is usually too narrow, unless the bands are inverted, so it needn't be nearer the real one than the gap without.", "r²SCAN+rVV10 can choose the wrong magnetic order, or give one to a crystal that really has none."], "caution": "The crystal's structure or ground state is in some doubt; see the notes after the results.", "values": {"sites": {"Ag": {"Vzz_1e21_V_per_m2": 5.21, "asymmetry": 0.01, "Vzz_axis": "along c"}, "Pu": {"Vzz_1e21_V_per_m2": null}, "Se": {"Vzz_1e21_V_per_m2": 11.5, "asymmetry": 0.63}}}, "structure": {"cell": {"a": 6.842, "c": 4.349}, "sites": [["Ag", "2a", 0, 0, 0], ["Pu", "2c", 0, 0.5, 0.2227], ["Se", "4e", 0.2012, 0.7012, 0.73]], "relaxed_in": "r²SCAN+rVV10", "starting_structure": "a calculated one from the Alexandria database"}, "ground_state": {"method": "r²SCAN+rVV10", "program": "dft", "energy_above_hull_meV_per_atom": 14, "magnetic_order": "ferromagnetic", "kind_of_order_is_decided_in_this_method": false}, "notes_on_the_results": {"notes": ["In 10²¹ V/m², Vzz comes out as −4.07 (asymmetry 0.73) at Pu. That isn't given as a value, since the f shell may be partly filled, and this calculation can't be relied on for which of its orbitals are filled.", "Among the atoms of Ag, Vzz lies along 2 different directions.", "By Löwdin's projections, Ag's d orbitals hold 9.86 electrons, and dxy + dx²−y² − (dxz + dyz)/2 − dz² is −0.03, with z along the axis of Vzz. These counts move charge from anions to cations, so they compare only between sites with like neighbours, and to about 0.03 electron. A positive imbalance makes Vzz more positive, but uneven p orbitals, which aren't counted, often outweigh it.", "The remaining notes are on the crystal's structure and ground state.", "The ground state's moments on plutonium are the spins alone, without the orbital moments that spin–orbit coupling brings. The real moments on plutonium, and their order, may be quite different, or they may vanish.", "A distortion to a lower symmetry strains the crystal by up to 0.4% and shifts atoms by up to 0.01 Å, which is averaged out in the structure that is given."]}, "run_times": {"this_property": ["r²SCAN+rVV10 single point with electric field gradients (16 atoms, 216 k-points, spin-polarised): 12 min on 16 vCPUs (Intel Xeon).", "r²SCAN+rVV10 single point (16 atoms, 216 k-points, spin-polarised): 13 min on 16 vCPUs (Intel Xeon).", "Together these used 6.6 vCPU-hours."]}}